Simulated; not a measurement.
{"formula": "LiSrN", "space_group": "P4_2/mmc", "property": "Seebeck coefficient against doping and temperature", "of": {"carriers": "holes"}, "method": {"name": "Boltzmann equation at a constant relaxation time, on r²SCAN's bands with spin–orbit coupling", "program": "The DFT code and BoltzTraP2 26.3.1", "known_error": "In our tests on 18 doped crystals with gaps under 1 eV in r²SCAN, it missed 76 measured coefficients by 24 μV/K in the median, and nine in ten by under 100."}, "notes": ["BoltzTraP2 interpolated the bands from 109 k-points that symmetry leaves distinct, and misses further points near the edges by about 1 meV.", "Each mass is that of one parabolic band with as many holes and the same conductivity or Seebeck coefficient. Those are of the holes alone, and count the undoped crystal's own among them.", "The values without an axis are for grains of all orientations side by side.", "While one sign of carrier conducts, the coefficient depends on how the relaxation time changes with energy, and not on its length. The second set of values has scattering in proportion to the density of states, which in doped crystals missed measurements by more, nearly always falling short, and sometimes had the wrong sign.", "Doping only moves the Fermi level in the static crystal's bands, which is crude at 10²¹ per cm³. Phonon drag and polarons are left out, and whether the crystal can be so doped or so heated isn't calculated."], "caution": "Some of these results are doubtful; see the notes after them.", "structure": {"cell": {"a": 3.911, "c": 7.059}, "sites": [["Li", "2a", 0, 0, 0], ["Sr", "2f", 0.5, 0.5, 0.25], ["N", "2c", 0, 0.5, 0]], "relaxed_in": "r²SCAN", "starting_structure": "a calculated one from the Materials Project"}, "values": {"net_doping_per_cm3": [1e+18, 1e+19, 1e+20, 1e+21], "seebeck_coefficient_microvolt_per_K": {"300 K": [572, 374, 187, 56], "600 K": [566, 466, 272, 107], "900 K": [-216, 363, 328, 154]}, "seebeck_coefficient_with_scattering_by_density_of_states_microvolt_per_K": {"300 K": [518, 322, 142, 24], "600 K": [-143, 392, 216, 52], "900 K": [-389, -289, 232, 82]}, "seebeck_coefficient_by_axis_microvolt_per_K": {"a": {"300 K": [570, 373, 186, 56], "600 K": [521, 466, 273, 114], "900 K": [-281, 309, 338, 171]}, "c": {"300 K": [572, 375, 188, 56], "600 K": [594, 466, 272, 103], "900 K": [-143, 401, 322, 143]}}, "conductivity_over_relaxation_time_1e18_per_ohm_m_s": {"300 K": [0.017, 0.17, 1.7, 15], "600 K": [0.017, 0.16, 1.6, 14], "900 K": [0.14, 0.16, 1.3, 12]}, "conductivity_over_relaxation_time_by_axis_1e18_per_ohm_m_s": {"a": {"300 K": [0.0099, 0.098, 0.96, 8.2], "600 K": [0.01, 0.089, 0.88, 7.6], "900 K": [0.11, 0.1, 0.78, 6.9]}, "c": {"300 K": [0.032, 0.32, 3.2, 28], "600 K": [0.032, 0.3, 2.9, 25], "900 K": [0.2, 0.29, 2.5, 21]}}, "undoped_seebeck_coefficient_microvolt_per_K": {"600 K": -398, "900 K": -286}, "undoped_seebeck_coefficient_with_scattering_by_density_of_states_microvolt_per_K": {"600 K": -544, "900 K": -370}, "undoped_seebeck_coefficient_by_axis_microvolt_per_K": {"a": {"600 K": -462, "900 K": -329}, "c": {"600 K": -322, "900 K": -235}}, "undoped_conductivity_over_relaxation_time_1e18_per_ohm_m_s": {"600 K": 0.012, "900 K": 0.17}, "undoped_conductivity_over_relaxation_time_by_axis_1e18_per_ohm_m_s": {"a": {"600 K": 0.0099, "900 K": 0.14}, "c": {"600 K": 0.017, "900 K": 0.23}}, "undoped_carriers_of_each_sign_per_cm3": {"600 K": 1.1e+17, "900 K": 1.6e+18}, "fermi_level_below_the_valence_band_top_eV": {"300 K": [-0.11, -0.05, 0.03, 0.18], "600 K": [-0.27, -0.15, -0.03, 0.16], "900 K": [-0.4, -0.28, -0.1, 0.12]}, "conductivity_mass_in_electron_masses": {"300 K": [1.6, 1.6, 1.7, 1.9], "600 K": [1.8, 1.8, 1.8, 2.1], "900 K": [2.1, 2.1, 2.1, 2.4]}, "seebeck_mass_in_electron_masses": {"300 K": [1.8, 1.8, 1.9, 1.9], "600 K": [1.9, 1.9, 1.9, 2.0], "900 K": [2.0, 2.0, 2.0, 2.1]}, "highest_power_factor_over_relaxation_time_1e10_W_per_m_K2_s": {"300 K": 6.4, "600 K": 16, "900 K": 27}, "doping_at_that_power_factor_per_cm3": {"300 K": 2e+20, "600 K": 5e+20, "900 K": 1e+21}, "seebeck_coefficient_at_that_power_factor_microvolt_per_K": {"300 K": 136, "600 K": 145, "900 K": 154}, "gap_of_these_bands_eV": 0.62}, "ground_state": {"method": "r²SCAN", "program": "dft", "energy_above_hull_meV_per_atom": 0, "magnetic_order": "none"}, "notes_on_the_results": {"notes": ["The undoped crystal's own electrons and holes change the coefficient by 10 μV/K or more up to 10¹⁸ per cm³ at 600 K and up to 10¹⁹ at 900 K, and the second set's often at heavier doping and lower temperature too. Those values, of which some even have their sign reversed, hang on the gap, and on giving electrons and holes the same relaxation time. r²SCAN usually makes a gap too narrow. HSE06 gives these bands a gap of 1.14 eV.", "The bands have a gap of 0.62 eV, against a gap of 0.63 eV without spin–orbit coupling.", "Within 0.3 eV of their top, the valence bands have maxima at M (one valley). Valleys with a barrier of under 15 meV between them count as one.", "The undoped values hang on the gap, and the coefficient above all on the assumption that electrons and holes have the same relaxation time. At 300 K the gap is too wide for the sums to give them.", "The highest power factor is sought among the dopings of 10¹⁷ to 10²¹ per cm³ that give the coefficient the carriers' own sign, and leave the Fermi level within 0.5 eV of the gap. At 900 K it is still rising at one of those limits.", "The remaining notes are on the crystal's structure and ground state.", "At its size, the gap in r²SCAN is typically 20 to 40% too narrow, by our tests, and can be under half the real one."]}, "run_times": {"this_property": ["r²SCAN+SOC single point with band energies, 2 runs (6 atoms, 192 k-points): 9 s (bands at 50 k-points) and 9 s (bands at 74 k-points) on 16 vCPUs (AMD EPYC).", "r²SCAN+SOC single point with band energies (6 atoms, 192 k-points, bands at 21 k-points): 18 s on 4 vCPUs (Intel Xeon).", "BoltzTraP2, band interpolation and Boltzmann transport (6 atoms, 8 bands, 109 irreducible k-points): 5 s on 4 vCPUs (AMD EPYC).", "BoltzTraP2, band interpolation and search for valleys (6 atoms, 8 bands, 109 irreducible k-points): 3 s on 4 vCPUs (AMD EPYC).", "Together these used 6.5 vCPU-minutes."]}}